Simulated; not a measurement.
{"formula": "Nb2Mn3Pt4", "space_group": "C2/m", "property": "altermagnetism and spin splitting", "method": {"name": "r²SCAN", "program": "dft", "known_error": "Its classing of a given order agreed with a second analysis for all 137 antiferromagnets in our tests, so it is as sure as the calculated order and structure."}, "notes": ["The values leave out spin–orbit coupling.", "The remaining notes are on the crystal's structure and ground state.", "r²SCAN can give a metal moments that are too large, or that the real one lacks, and can choose the wrong order.", "r²SCAN's large moments on Mn made several metals' volumes over 5% too large in our tests."], "values": {"is_altermagnet": false, "largest_spin_moment_within_a_sphere_μB": 3.77}, "structure": {"cell": {"a": 8.836, "b": 3.898, "c": 8.44, "beta": 108.07}, "sites": [["Nb", "4i", 0.333, 0, 0.781], ["Mn", "2a", 0, 0, 0], ["Mn", "4i", 0.34, 0, 0.4434], ["Pt", "4i", 0.0112, 0, 0.3359], ["Pt", "4i", 0.3344, 0, 0.1113]], "relaxed_in": "r²SCAN", "starting_structure": "a calculated one from the Alexandria database"}, "ground_state": {"method": "r²SCAN", "program": "dft", "energy_above_hull_meV_per_atom": 94, "magnetic_order": "antiferromagnetic"}, "notes_on_the_results": {"notes": ["In the calculated order, spins are opposed in all of the Mn2–Mn2 pairs at 2.69 Å and in none at 2.86 Å. An element's sites are numbered as they come in the structure. The real crystal's pattern can be another.", "It isn't an altermagnet, since a translation takes one spin's atoms to the other's, which makes the two spins' bands the same at every k-point. None of the orders that were searched is one."]}}